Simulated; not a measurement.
{"property": "binding energies and charge levels of a defect pair", "host": "α-Al₂O₃", "formula": "Al2O3", "space_group": "R-3c", "defect": "F on a site of O next to a vacancy of O", "symbol": "F_O–v_O", "method": "The defects' values and the gaps are calculated by DFT, and not measured. The main ones are the hybrid HSE06's, with PBE0's and r²SCAN's beside them where those were obtained. The program is the DFT code, a plane-wave PAW code, at 420 eV, with one mean-value k-point in each supercell. In every functional the cell is held at r²SCAN's lattice, and the host's sites and the distances between them are r²SCAN's. At each charge r²SCAN relaxed many starts in the small cell (sites, bonds made or broken, spins and random moves), and the best of those in the main cell. HSE06 then relaxed the best few at the charges that might be stable, with further starts where a carrier might settle on one atom. PBE0, whose gap is wider, relaxed HSE06's lowest states again. Charged cells have Kumagai and Oba's correction (Phys. Rev. B 89, 195205), by our own code, with the static permittivity. Band edges are the perfect crystal's in the same functional, a hybrid's from a coarse mesh plus r²SCAN's change to a fine one, and they aren't shifted to the measured gap. As a check of the size, r²SCAN's lowest structures were relaxed again in the large cell. There is no spin–orbit coupling, dispersion term or vibrational energy. Each run's spin is collinear and fixed. Open shells with no net spin were tried only on dangling bonds in a covalent crystal, or where some moments had turned over by themselves. Holes on separate anions were mostly tried only with parallel spins, so their net spin is undecided.", "known_error": "Against 60 measured levels of pairs, most of them in Si and none a deep one in an oxide, this method's HSE06 missed by 0.09 eV on average and by at most 0.42, so close levels or spins may be in the wrong order, and 14 of the 60 came out metastable or at or beyond a band's edge. Against 18 measured binding energies HSE06 missed by 0.21 eV on average and by at most 0.74, nearly always binding too strongly. Other functionals' values weren't checked against measurements. Levels in wide-gap oxides and nitrides are probably less sure, since they move with the share of exact exchange. The large cell moved about 95% of r²SCAN's levels and bindings by 0.09 eV or less, though it tends to move a layered host's further. Searching 61 defects again, with three times the random moves, found a lower state in HSE06 for 5 of them, by 0.2 to 0.5 eV, and at 7 of 183 stable charges.", "definitions": "The two parts are nearest neighbours of their kinds of site, and an interstitial lies beside its partner or on an atom beside it. A binding energy is the separate parts' energy less the pair's, so it's positive where they attract. At a fixed charge the parts share it in the cheapest way that their counted states allow, which may leave a hole (h⁺) or an electron (e⁻) to the crystal. At a given Fermi level each has its own stable charge, and electrons come and go at that level. A neutral defect is the lowest of its neutral state and its charged ones with their carriers given to the crystal, at the band's edge or self-trapped. Each charge has the lowest sites, shape and spin that were found for it, so a level may join states on unlike sites. Levels are thermodynamic. Stable charges, structures and unlabelled values are HSE06's. A level at or just beyond an edge is of a localised state, and may lie inside the real gap, above all where HSE06's is too narrow. Another functional's values are for the same charges, from its own valence band, and may lie outside its own gap. They're left out where no such state was obtained in it, or its lowest isn't counted. A state isn't counted if a carrier has over 30% of its weight spread on the far half of the atoms, so shallow, hydrogen-like levels are missing, and such a donor or acceptor shows as charged across the gap. Nor is one in which the host breaks down at an extreme charge, by joining its anions with more holes than the parts bring or by further atoms leaving their sites, though most that have a milder charge's shape do count, as do most pairs with v_O at +2. Such states weren't searched in full. A state's energy is its cell's less the perfect cell's, with its electrons exchanged at the valence band's top and no reservoir for its atoms. Its nearest atoms are in Å from its middle. An atom's moment is the spin in its share of the cell, which can be a neighbour's dangling bond's. A small v is a vacancy.", "notes_with_values_in_HSE06_unless_they_name_another_method": ["Some of these results are doubtful; see the notes after them."], "band_gap_eV": {"HSE06": 8.11, "PBE0": 8.86, "r2SCAN": 7.14}, "binding_energies": {"at_fixed_charge": [{"reaction": "F_O(+1) + v_O(+2) → F_O–v_O(+3)", "binding_eV": {"HSE06": -0.62, "PBE0": -0.63, "r2SCAN": -0.72, "r2SCAN_in_the_large_cell": -0.73}}, {"reaction": "F_O(+1) + v_O(+1) → F_O–v_O(+2)", "binding_eV": {"HSE06": -0.39, "PBE0": -0.39, "r2SCAN": -0.4, "r2SCAN_in_the_large_cell": -0.39}}, {"reaction": "F_O(+1) + v_O(0) → F_O–v_O(+1)", "binding_eV": {"HSE06": 0.05, "PBE0": 0.05, "r2SCAN": 0.06, "r2SCAN_in_the_large_cell": 0.06}}, {"reaction": "F_O(+1) + v_O(-1) → F_O–v_O(0)", "binding_eV": {"HSE06": 1.27, "PBE0": 1.27, "r2SCAN": 1.26, "r2SCAN_in_the_large_cell": 1.27}}, {"reaction": "F_O(-1) + v_O(0) → F_O–v_O(-1)", "binding_eV": {"HSE06": 1.33, "PBE0": 1.32, "r2SCAN": 1.3, "r2SCAN_in_the_large_cell": 1.33}}, {"reaction": "F_O(-1) + v_O(-1) → F_O–v_O(-2)", "binding_eV": {"HSE06": 1.3, "PBE0": 1.29, "r2SCAN": 1.29, "r2SCAN_in_the_large_cell": 1.31}}], "by_fermi_level_in_HSE06": [{"fermi_level": "the valence band's top", "reaction": "F_O(+1) + v_O(+2) → F_O–v_O(+3)", "binding_eV": {"HSE06": -0.62}}, {"fermi_level": "mid-gap", "reaction": "F_O(+1) + v_O(+1) + e⁻ → F_O–v_O(+1)", "binding_eV": {"HSE06": 0.05}}, {"fermi_level": "the conduction band's bottom", "reaction": "F_O(-1) + v_O(-2) → F_O–v_O(-2) + e⁻", "doubt": "Undecided, since in HSE06 it would move by +0.8 eV with the rearranged states that aren't counted.", "binding_eV": {"HSE06": 1.05}}], "between_neutral_defects_in_HSE06": {"binding_eV": {"HSE06": 1.4}, "with_their_carriers_in_the_crystal": []}, "further_apart_in_r2SCAN": {"charge": 3, "about": "Some pairings beyond nearest neighbours, on the nearest pair's kinds of site, each relaxed once at its spin, with no search. A negative energy means that it's bound more strongly.", "pairings": [{"sites_apart_Å": 3.79, "energy_above_the_nearest_pair_eV": {"r2SCAN": 0.32}}, {"sites_apart_Å": 3.79, "energy_above_the_nearest_pair_eV": {"r2SCAN": 0.34}}, {"sites_apart_Å": 3.96, "energy_above_the_nearest_pair_eV": {"r2SCAN": -0.12}}, {"sites_apart_Å": 4.34, "energy_above_the_nearest_pair_eV": {"r2SCAN": -0.01}}]}}, "stable_charges_in_HSE06": [3, 2, 1, 0, -1, -2], "charge_transition_levels": [{"transition": "(+3/+2)", "above_valence_band_eV": {"HSE06": 3.23, "PBE0": 3.61, "r2SCAN": 2.28, "r2SCAN_in_the_large_cell": 2.27}, "below_conduction_band_in_HSE06_eV": 4.87}, {"transition": "(+2/+1)", "above_valence_band_eV": {"HSE06": 3.61, "PBE0": 3.99, "r2SCAN": 2.86, "r2SCAN_in_the_large_cell": 2.86}, "below_conduction_band_in_HSE06_eV": 4.5}, {"transition": "(+1/0)", "above_valence_band_eV": {"HSE06": 6.7, "PBE0": 7.09, "r2SCAN": 5.9, "r2SCAN_in_the_large_cell": 5.89}, "below_conduction_band_in_HSE06_eV": 1.41}, {"transition": "(0/-1)", "above_valence_band_eV": {"HSE06": 7.07, "PBE0": 7.46, "r2SCAN": 6.42, "r2SCAN_in_the_large_cell": 6.41}, "below_conduction_band_in_HSE06_eV": 1.04}, {"transition": "(-1/-2)", "above_valence_band_eV": {"HSE06": 7.94, "PBE0": 8.33, "r2SCAN": 7.12, "r2SCAN_in_the_large_cell": 7.12}, "below_conduction_band_in_HSE06_eV": 0.17}], "levels_at_or_just_beyond_an_edge_in_HSE06": [{"transition": "(-2/-3)", "above_valence_band_eV": {"HSE06": 8.15, "PBE0": 8.53, "r2SCAN": 7.48, "r2SCAN_in_the_large_cell": 7.45}, "below_conduction_band_in_HSE06_eV": -0.05, "below_conduction_band_in_PBE0_eV": 0.32}], "parts_alone": {"F_O": {"stable_charges_in_HSE06": [1, -1], "charge_transition_levels": [{"transition": "(+1/-1)", "above_valence_band_eV": {"HSE06": 7.52, "PBE0": 7.9, "r2SCAN": 6.78, "r2SCAN_in_the_large_cell": 6.79}, "below_conduction_band_in_HSE06_eV": 0.59}], "levels_of_metastable_charges_between": [{"transition": "(+1/0)", "above_valence_band_eV": {"HSE06": 8.04, "PBE0": 8.44, "r2SCAN": 7.26, "r2SCAN_in_the_large_cell": 7.25}, "below_conduction_band_in_HSE06_eV": 0.06}, {"transition": "(0/-1)", "above_valence_band_eV": {"HSE06": 7.0, "PBE0": 7.37, "r2SCAN": 6.31, "r2SCAN_in_the_large_cell": 6.32}, "below_conduction_band_in_HSE06_eV": 1.11}]}, "v_O": {"stable_charges_in_HSE06": [2, 1, 0, -2], "charge_transition_levels": [{"transition": "(+2/+1)", "above_valence_band_eV": {"HSE06": 3.46, "PBE0": 3.85, "r2SCAN": 2.6, "r2SCAN_in_the_large_cell": 2.61}, "below_conduction_band_in_HSE06_eV": 4.64}, {"transition": "(+1/0)", "above_valence_band_eV": {"HSE06": 4.05, "PBE0": 4.43, "r2SCAN": 3.31, "r2SCAN_in_the_large_cell": 3.31}, "below_conduction_band_in_HSE06_eV": 4.05}, {"transition": "(0/-2)", "above_valence_band_eV": {"HSE06": 7.89, "PBE0": 8.27, "r2SCAN": 7.15, "r2SCAN_in_the_large_cell": 7.16}, "below_conduction_band_in_HSE06_eV": 0.22}], "levels_of_metastable_charges_between": [{"transition": "(0/-1)", "above_valence_band_eV": {"HSE06": 7.91, "PBE0": 8.3, "r2SCAN": 7.1, "r2SCAN_in_the_large_cell": 7.11}, "below_conduction_band_in_HSE06_eV": 0.19}, {"transition": "(-1/-2)", "above_valence_band_eV": {"HSE06": 7.86, "PBE0": 8.25, "r2SCAN": 7.21, "r2SCAN_in_the_large_cell": 7.21}, "below_conduction_band_in_HSE06_eV": 0.25}]}}, "states": [{"method": "HSE06", "charge": 3, "stable_for_fermi_levels_eV": [0.0, 3.23], "net_spin_μB": 0, "structure": "One Al lies between the sites, with 6 O at 1.79 to 2.08 Å. One F lies on a 4-fold site of O, with 3 Al at 1.89 to 2.13 Å. A 4-fold site of O is empty, 3.15 Å from the Al and 2.64 Å from the F. A 6-fold site of Al is empty, 1.48 Å from the Al and 2.11 Å from the F. The two empty sites are 1.97 Å apart. Those two atoms are 3.29 Å apart.", "energy_eV": {"HSE06": 320.89}, "of_which_Kumagai_Oba_correction_eV": 1.208, "nearest_atoms": ["Al -0.23 -0.32 -1.79", "F 1.37 -0.32 1.09", "O 0.56 -1.80 -1.17", "O 0.68 1.09 -1.14", "O -1.92 -0.19 -1.18", "Al 2.17 1.09 0.12", "Al 2.26 -1.78 1.92", "O -0.93 -1.47 1.14", "O -1.03 -1.58 -3.18", "O -0.91 1.04 -3.20", "O 1.31 -0.37 -3.20", "Al -2.80 1.05 0.01", "Al -0.10 2.63 1.99", "Al -0.23 -0.49 2.49", "O 0.48 1.12 3.03", "Al -0.20 -0.32 -4.34", "O 2.90 -0.45 3.17"], "next_state_found": {"method": "HSE06", "higher_by_eV": {"HSE06": 0.09}, "net_spin_μB": 0, "structure": "One F lies on a 4-fold site of O, with 4 Al at 1.90 to 2.38 Å and 1 O at 2.45 Å. A 4-fold site of O is empty, 2.67 Å from the F."}}, {"method": "HSE06", "charge": 2, "stable_for_fermi_levels_eV": [3.23, 3.61], "net_spin_μB": 1, "structure": "One F lies on a 4-fold site of O, with 4 Al at 1.92 to 2.19 Å. A 4-fold site of O is empty, 2.86 Å from the F. Its largest moments, in μB, are 0.25 on Al, 0.20 on Al, 0.10 on Al and 0.10 on Al.", "energy_eV": {"HSE06": 324.124}, "of_which_Kumagai_Oba_correction_eV": 0.561, "nearest_atoms": ["F 1.25 -0.69 0.00", "Al -0.40 -0.76 0.98", "Al 2.09 -2.18 -0.93", "Al -0.27 2.14 -0.92", "Al -2.80 0.69 -1.40", "Al -2.82 0.70 1.39", "Al 2.09 0.77 1.39", "Al 2.11 0.75 -1.41", "O -3.38 1.91 -0.01", "O -3.39 -0.53 0.01", "O 3.44 0.67 -0.01", "O -1.77 2.04 -2.14", "O 1.32 1.90 0.00", "O 0.39 0.56 2.10"], "next_state_found": {"method": "HSE06", "higher_by_eV": {"HSE06": 0.11}, "net_spin_μB": 1, "structure": "One F lies on a 4-fold site of O, with 4 Al at 1.93 to 2.25 Å and 1 O at 2.50 Å. A 4-fold site of O is empty, 2.62 Å from the F. Its largest moments, in μB, are 0.21 on Al, 0.19 on Al, 0.12 on Al and 0.11 on Al."}}, {"method": "HSE06", "charge": 1, "stable_for_fermi_levels_eV": [3.61, 6.7], "net_spin_μB": 0, "structure": "One F lies on a 4-fold site of O, with 4 Al at 1.92 to 2.17 Å. A 4-fold site of O is empty, 2.89 Å from the F.", "energy_eV": {"HSE06": 327.729}, "of_which_Kumagai_Oba_correction_eV": 0.118, "nearest_atoms": ["F 1.27 -0.69 0.00", "Al -0.52 -0.61 0.86", "Al -0.38 1.97 -0.79", "Al 2.07 -2.17 -0.92", "Al -2.76 0.68 -1.34", "Al -2.79 0.70 1.35", "Al 2.08 0.75 -1.40", "Al 2.07 0.76 1.40", "O -3.44 1.93 0.00", "O -3.45 -0.57 0.01", "O 3.44 0.67 -0.01", "O 1.32 1.88 0.01", "O -1.80 2.03 -2.15"], "next_state_found": {"method": "HSE06", "higher_by_eV": {"HSE06": 0.04}, "net_spin_μB": 0, "structure": "One F lies on a 4-fold site of O, with 4 Al at 1.91 to 2.24 Å. A 4-fold site of O is empty, 2.69 Å from the F."}}, {"method": "HSE06", "charge": 0, "stable_for_fermi_levels_eV": [6.7, 7.07], "net_spin_μB": 1, "structure": "One F lies 0.34 Å from a 4-fold site of O, with 3 Al at 1.77 to 2.07 Å. A 4-fold site of O is empty, 2.94 Å from the F. Of the host's other atoms, these have drawn apart: O–Al from 1.97 to 2.64 Å. Its largest moments, in μB, are 0.25 on Al, 0.23 on Al and 0.18 on Al.", "energy_eV": {"HSE06": 334.427}, "of_which_Kumagai_Oba_correction_eV": 0, "nearest_atoms": ["F -0.35 -0.74 1.22", "Al 1.12 -0.24 -0.78", "Al -1.20 -2.14 1.91", "Al 1.28 2.12 -2.11", "Al -1.15 0.77 0.06", "Al 1.32 -0.68 2.26", "Al -1.10 0.77 -2.59", "O 0.33 -2.03 3.16", "O -1.88 -0.78 3.17", "O -1.80 2.00 -1.25", "O -1.88 -0.52 -1.24", "O 0.54 0.82 3.09"], "next_state_found": {"method": "HSE06", "higher_by_eV": {"HSE06": 0.3}, "net_spin_μB": 1, "structure": "One F lies 0.44 Å from a 4-fold site of O, with 3 Al at 1.80 to 2.33 Å. A 4-fold site of O is empty, 2.95 Å from the F. Its largest moments, in μB, are 0.23 on Al, 0.17 on Al, 0.12 on Al, 0.10 on F and 0.10 on Al."}}, {"method": "HSE06", "charge": -1, "stable_for_fermi_levels_eV": [7.07, 7.94], "net_spin_μB": 0, "structure": "One F lies 0.47 Å from a 4-fold site of O, with 3 Al at 1.72 to 2.15 Å. A 4-fold site of O is empty, 3.08 Å from the F. Of the host's other atoms, these have drawn together: Al–Al from 3.50 to 2.85 Å and Al–Al from 3.22 to 2.60 Å. Of the host's other atoms, these have drawn apart: O–Al from 1.97 to 2.81 Å.", "energy_eV": {"HSE06": 341.497}, "of_which_Kumagai_Oba_correction_eV": 0.216, "nearest_atoms": ["F -0.34 -0.78 1.29", "Al 1.00 -0.09 -0.88", "Al -1.22 -2.13 1.87", "Al 1.30 -0.66 2.18", "Al 1.27 2.14 -2.19", "Al -1.06 0.82 -2.63", "Al -1.12 0.77 0.02", "O 0.32 -2.02 3.14", "O -1.91 -0.76 3.13", "O -1.81 2.04 -1.31", "O 0.53 0.86 3.03"], "next_state_found": {"method": "HSE06", "higher_by_eV": {"HSE06": 0.17}, "net_spin_μB": 0, "structure": "One F lies 0.60 Å from a 4-fold site of O, with 2 Al at 1.75 to 1.85 Å. A 4-fold site of O is empty, 3.11 Å from the F. Of the host's other atoms, these have drawn together: Al–Al from 3.50 to 2.73 Å and Al–Al from 3.22 to 2.63 Å. Of the host's other atoms, these have drawn apart: O–Al from 1.97 to 2.74 Å."}}, {"method": "HSE06", "charge": -2, "stable_for_fermi_levels_eV": [7.94, 8.11], "net_spin_μB": 1, "structure": "One F lies 0.43 Å from a 4-fold site of O, with 3 Al at 1.72 to 2.17 Å. Of the host's other atoms, these have drawn together: Al–Al from 3.50 to 2.63 Å and Al–Al from 3.22 to 2.44 Å. Of the host's other atoms, these have drawn apart: O–Al from 1.97 to 3.03 Å. Its largest moments, in μB, are 0.28 on Al.", "energy_eV": {"HSE06": 349.437}, "of_which_Kumagai_Oba_correction_eV": 0.729, "nearest_atoms": ["F 0.00 0.00 0.00", "Al -0.90 -1.34 0.61", "Al 1.64 0.15 0.90", "Al -0.80 1.57 -1.27", "O 0.64 -1.23 1.88", "O -1.59 0.03 1.86", "O 0.83 1.65 1.79", "O 2.32 -1.14 -0.22", "Al 1.23 0.77 -2.30"], "next_state_found": {"method": "HSE06", "higher_by_eV": {"HSE06": 0.04}, "net_spin_μB": 1, "structure": "One F lies 0.61 Å from a 4-fold site of O, with 2 Al at 1.73 to 1.87 Å. A 4-fold site of O is empty, 3.12 Å from the F. Of the host's other atoms, these have drawn together: Al–Al from 3.50 to 2.51 Å and Al–Al from 3.22 to 2.50 Å. Of the host's other atoms, these have drawn apart: O–Al from 1.97 to 2.59 Å, O–Al from 1.97 to 2.60 Å and O–Al from 1.97 to 3.01 Å. Its largest moments, in μB, are 0.32 on Al, 0.14 on Al and 0.13 on Al."}}, {"method": "HSE06", "charge": -3, "stable_for_fermi_levels_eV": null, "net_spin_μB": 0, "structure": "One F lies 0.87 Å from a 4-fold site of O, with 2 Al at 1.73 to 1.86 Å. A 4-fold site of O is empty, 3.29 Å from the F. Of the host's other atoms, these have drawn together: Al–Al from 3.50 to 2.55 Å, Al–Al from 3.50 to 2.60 Å and Al–Al from 2.79 to 2.34 Å. Of the host's other atoms, these have drawn apart: O–Al from 1.97 to 2.63 Å, Al–O from 1.86 to 2.72 Å, Al–O from 1.97 to 2.58 Å and O–Al from 1.97 to 2.62 Å.", "energy_eV": {"HSE06": 357.59}, "of_which_Kumagai_Oba_correction_eV": 1.585}, {"method": "HSE06", "charge": -4, "stable_for_fermi_levels_eV": null, "net_spin_μB": 1, "structure": "One F lies 0.89 Å from a 4-fold site of O, with 2 Al at 1.74 to 1.85 Å. A 4-fold site of O is empty, 3.29 Å from the F. Of the host's other atoms, these have drawn together: Al–Al from 3.50 to 2.43 Å, Al–Al from 3.22 to 2.56 Å, Al–Al from 3.50 to 2.59 Å and Al–Al from 3.22 to 2.69 Å. Of the host's other atoms, these have drawn apart: Al–O from 1.97 to 2.68 Å, Al–O from 1.97 to 2.91 Å, O–Al from 1.97 to 2.70 Å, Al–O from 1.86 to 2.47 Å and O–Al from 1.97 to 2.71 Å. Its largest moments, in μB, are 0.26 on Al and 0.18 on Al.", "energy_eV": {"HSE06": 366.254}, "of_which_Kumagai_Oba_correction_eV": 2.698}], "search": {"charges_tried": [-5, -4, -3, -2, -1, 0, 1, 2, 3], "r2SCAN_relaxations_in_the_small_cell": 467, "r2SCAN_relaxations_in_the_main_cell": 75, "HSE06_relaxations": 37}, "host_crystal": {"lattice": "relaxed in r²SCAN", "primitive_cell_Å": ["-4.7587 0.0000 0.0000", "2.3794 -4.1212 0.0000", "-2.3794 1.3737 4.3315"], "atoms_Å": ["Al -4.7587 0.0000 1.9243", "Al 0.0000 -2.7474 2.4072", "Al -2.3794 -1.3737 0.2415", "Al -2.3794 -1.3737 4.0901", "O -3.3008 0.0000 3.2487", "O -1.4579 -2.7474 1.0829", "O -3.1083 -2.8586 3.2487", "O -1.6504 0.1112 1.0829", "O -0.7289 -1.2626 3.2487", "O -4.0298 -1.4849 1.0829"], "static_permittivity_in_r2SCAN_xx_yy_zz": [9.3, 9.3, 11.3], "supercells": {"small": {"atoms": 80, "nearest_image_Å": 9.5}, "main": {"atoms": 190, "nearest_image_Å": 12.7, "matrix": [[-2, -3, -1], [0, 2, -1], [3, 0, -1]], "k_point": [0.23, -0.23, -0.25]}, "large": {"atoms": 380, "nearest_image_Å": 16.1}}}, "notes_on_the_results": {"notes_with_values_in_HSE06_unless_they_name_another_method": ["F_O–v_O(-2) has no site that counts as empty, since an atom has moved to within 1 Å of the vacancy's.", "F_O–v_O(-5) has a state in which atoms of the host have left their sites to take the further electrons, which isn't counted. It would lie under the more positive charges for a Fermi level above 8.09 eV.", "F_O–v_O(-3) has a state in which atoms of the host have left their sites to take the further electrons, which isn't counted. It would lie under the more positive charges for a Fermi level above 7.62 eV.", "v_O(-4) has a state in which atoms of the host have left their sites to take the further electrons, which isn't counted. It would lie under the more positive charges for a Fermi level above 8.07 eV."]}, "run_times": ["search of many r²SCAN relaxations, four at a time, in the small cell, 14 runs (79 to 80 atoms): 309 to 795 s each on 16 vCPUs (AMD EPYC, Intel Xeon).", "r²SCAN relaxation, in the main cell, 80 runs: 32 to 211 s each on 8 vCPUs (AMD EPYC, Intel Xeon).", "HSE06 band edges, in the primitive cell (10 atoms): 9 s on 32 vCPUs (AMD EPYC).", "r²SCAN band edges, in the primitive cell, 2 runs (10 atoms): 8 to 29 s each on 32 vCPUs (AMD EPYC).", "HSE06 relaxation, in the main cell, 38 runs: 5 to 16 s each on one H100.", "r²SCAN relaxation, in the large cell: 32 s on 32 vCPUs (AMD EPYC).", "r²SCAN relaxation, in the large cell, 7 runs: 6 to 9 s each on one H100.", "PBE0 relaxation, in the main cell, 8 runs: 5 to 8 s each on one H100.", "PBE0 band edges, in the primitive cell (10 atoms): 10 s on 32 vCPUs (AMD EPYC)."]}